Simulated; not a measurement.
{"formula": "CdTc2O8", "space_group": "P-3m1", "property": "spin–orbit splittings at the band edges", "method": {"name": "r²SCAN with spin–orbit coupling", "program": "dft", "known_error": "In our tests on 11 semiconductors with no atom heavier than tellurium, r²SCAN's split-off energies were typically 5% under the measured ones (in Carrier and Wei, arXiv:cond-mat/0403409), while its gaps are usually too narrow, and its spin splittings have had only one test against measurement (Sakano et al., arXiv:1205.3005)."}, "notes": ["The bands, and so the gap, were made self-consistent with spin–orbit coupling, with no atom moved.", "The crystal has an inversion, which with time reversal keeps every level twofold, so no band's spins are split.", "Coordinates of k are in the reciprocal axes of the conventional cell.", "The remaining notes are on the crystal's structure and ground state.", "The gap in r²SCAN+rVV10 is typically 20 to 30% too narrow, by our tests."], "values": {"r²SCAN_gap_without_the_coupling_eV": 3.67, "r²SCAN_gap_with_the_coupling_eV": 3.67, "valence_top_at": "near k = (0, 0.17, 0.33)", "conduction_bottom_at": "near k = (0.21, 0, 0.5)", "valence_spin_splitting_meV": 0, "valence_spin_splitting_coefficient_α_eV_Å": 0, "conduction_spin_splitting_meV": 0, "conduction_spin_splitting_coefficient_α_eV_Å": 0}, "structure": {"cell": {"a": 6.16, "c": 4.941}, "sites": [["Cd", "1a", 0, 0, 0], ["Tc", "2d", "1/3", "2/3", 0.344], ["O", "2d", "1/3", "2/3", 0.6859], ["O", "6i", 0.1798, 0.8202, 0.2388]], "relaxed_in": "r²SCAN+rVV10", "starting_structure": "a calculated one from the Open Quantum Materials Database"}, "ground_state": {"method": "r²SCAN+rVV10", "program": "dft", "energy_above_hull_meV_per_atom": 0, "magnetic_order": "none"}, "notes_on_the_results": {"notes": ["Without the coupling, neither edge is a threefold level that lies clear of the other bands, so no split-off energy is given."]}, "run_times": {"this_property": ["r²SCAN single point, 2 runs (11 atoms): 7 s (80 k-points) and 9 s (252 k-points) on 4 vCPUs.", "r²SCAN single point with band energies, 2 runs (11 atoms, 80 k-points): 10 s (bands at 49 k-points) and 13 s (bands at 70 k-points) on 4 vCPUs.", "r²SCAN+SOC single point with band energies (11 atoms, 80 k-points, with a search for the band edges over many further k-points): 6 s on 16 vCPUs (AMD EPYC).", "Together these used 4.2 vCPU-minutes."]}}